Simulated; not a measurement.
{"formula": "Mg48Si34O85(OH)62", "space_group": "Pm", "property": "the elastic constants, and the bulk, shear and Young's moduli", "method": {"name": "small strains, starting from the crystal as relaxed in PBE", "program": "our DFT code", "run_in": "PBE", "as_run": ["Our DFT code strained the relaxed crystal, in PBE."], "by_quantity": ["bulk modulus: PBE, Hill's mean"], "in_general": "The cell is strained slightly along each independent direction, its atoms are relaxed, and the elastic constants are read from the stresses, in the ground state's own method and magnetic order. The moduli are Hill's means for a dense polycrystal at 0 K. They say how a perfect crystal gives at first, and nothing of when it yields or breaks. Our DFT code, VASP or ABINIT gives the forces and stresses, and our own scripts fit the constants to them. Outside our DFT code they also relax the atoms, and they correct VASP's stress for its cutoff."}, "notes": ["Our DFT code strained the relaxed crystal, in PBE."], "caution": "Some of these results are doubtful; see the notes after them.", "values": {"bulk_modulus_in_GPa": 57, "shear_modulus_in_GPa": 36, "Young's_modulus_in_GPa": 90}, "structure": {"cell": {"a": 7.41, "b": 9.339, "c": 43.914, "beta": 91.21}, "sites": [["Mg", "1a", 0, 0, 0], ["Mg", "1a", 0.0006, 0, 0.2495], ["Mg", "1a", 0.0222, 0, 0.1244], ["Mg", "1a", 0.8429, 0, 0.6266], ["Mg", "1a", 0.8483, 0, 0.5021], ["Mg", "1a", 0.8736, 0, 0.7507], ["Mg", "1a", 0.9156, 0, 0.377], ["Mg", "1a", 0.9395, 0, 0.8753], ["Mg", "1b", 0.0169, 0.5, 0.0622], ["Mg", "1b", 0.0176, 0.5, 0.1868], ["Mg", "1b", 0.8411, 0.5, 0.5644], ["Mg", "1b", 0.8529, 0.5, 0.6886], ["Mg", "1b", 0.8669, 0.5, 0.4396], ["Mg", "1b", 0.9026, 0.5, 0.8131], ["Mg", "1b", 0.9532, 0.5, 0.3122], ["Mg", "1b", 0.9742, 0.5, 0.9375], ["Mg", "2c", -0.0074, 0.3341, 0.2498], ["Mg", "2c", 0.0033, 0.3347, 1.0004], ["Mg", "2c", 0.0169, 0.1656, 0.0626], ["Mg", "2c", 0.0146, 0.1657, 0.1873], ["Mg", "2c", 0.0209, 0.3344, 0.1249], ["Mg", "2c", 0.8434, 0.3344, 0.6261], ["Mg", "2c", 0.8428, 0.1656, 0.564], ["Mg", "2c", 0.8524, 0.1655, 0.6882], ["Mg", "2c", 0.8515, 0.3343, 0.5017], ["Mg", "2c", 0.8699, 0.3347, 0.7504], ["Mg", "2c", 0.875, 0.1658, 0.4392], ["Mg", "2c", 0.9041, 0.1662, 0.8123], ["Mg", "2c", 0.9073, 0.3343, 0.3761], ["Mg", "2c", 0.9397, 0.3353, 0.8753], ["Mg", "2c", 0.9615, 0.1657, 0.313], ["Mg", "2c", 0.9727, 0.1662, 0.9383], ["H", "1a", 0.1225, 0, 0.5457], ["H", "1a", 0.1275, 0, 0.6676], ["H", "1a", 0.1646, 0, 0.4244], ["H", "1a", 0.1714, 0, 0.7897], ["H", "1a", 0.2199, 0, 0.9145], ["H", "1a", 0.2372, 0, 0.2941], ["H", "1a", 0.2731, 0, 0.0391], ["H", "1a", 0.2794, 0, 0.1658], ["H", "1a", 0.5807, 0, 0.5861], ["H", "1a", 0.5978, 0, 0.712], ["H", "1a", 0.6044, 0, 0.4584], ["H", "1a", 0.658, 0, 0.8361], ["H", "1a", 0.6858, 0, 0.3323], ["H", "1a", 0.7044, 0, 0.9604], ["H", "1a", 0.7328, 0, 0.2044], ["H", "1a", 0.7406, 0, 0.0826], ["H", "1b", 0.1209, 0.5, 0.6066], ["H", "1b", 0.1338, 0.5, 0.4848], ["H", "1b", 0.1421, 0.5, 0.7286], ["H", "1b", 0.2018, 0.5, 0.8529], ["H", "1b", 0.1831, 0.5, 0.3569], ["H", "1b", 0.255, 0.5, 0.9759], ["H", "1b", 0.2626, 0.5, 0.2305], ["H", "1b", 0.2816, 0.5, 0.1024], ["H", "1b", 0.5847, 0.5, 0.6491], ["H", "1b", 0.5858, 0.5, 0.5229], ["H", "1b", 0.6196, 0.5, 0.775], ["H", "1b", 0.6311, 0.5, 0.3949], ["H", "1b", 0.677, 0.5, 0.8974], ["H", "1b", 0.7032, 0.5, 0.2649], ["H", "1b", 0.73, 0.5, 0.0217], ["H", "1b", 0.742, 0.5, 0.1435], ["H", "2c", 0.2217, 0.3252, 0.915], ["H", "2c", 0.2266, 0.3284, 0.2952], ["H", "2c", 0.254, 0.1715, 0.9785], ["H", "2c", 0.2743, 0.3258, 0.0419], ["H", "2c", 0.2642, 0.1784, 0.2306], ["H", "2c", 0.2795, 0.3236, 0.1674], ["H", "2c", 0.2819, 0.1754, 0.1047], ["H", "2c", 0.5858, 0.1766, 0.5215], ["H", "2c", 0.5805, 0.3243, 0.584], ["H", "2c", 0.5843, 0.1747, 0.6465], ["H", "2c", 0.5966, 0.3263, 0.7091], ["H", "2c", 0.603, 0.3216, 0.4585], ["H", "2c", 0.6207, 0.171, 0.7725], ["H", "2c", 0.642, 0.1716, 0.3939], ["H", "2c", 0.6566, 0.3252, 0.8359], ["Si", "2c", 0.221, 0.1658, 0.607], ["Si", "2c", 0.2226, 0.3343, 0.5467], ["Si", "2c", 0.2275, 0.3342, 0.6673], ["Si", "2c", 0.2334, 0.1654, 0.4867], ["Si", "2c", 0.2424, 0.1656, 0.7276], ["Si", "2c", 0.2546, 0.3356, 0.427], ["Si", "2c", 0.2658, 0.3354, 0.7874], ["Si", "2c", 0.3078, 0.164, 0.8468], ["Si", "2c", 0.3017, 0.1664, 0.3676], ["Si", "2c", 0.5704, 0.1641, 0.9032], ["Si", "2c", 0.5675, 0.3336, 0.3217], ["Si", "2c", 0.6094, 0.3354, 0.9626], ["Si", "2c", 0.6132, 0.1641, 0.2623], ["Si", "2c", 0.6294, 0.1655, 0.0224], ["Si", "2c", 0.6331, 0.3349, 0.2027], ["Si", "2c", 0.6404, 0.3344, 0.0825], ["Si", "2c", 0.6418, 0.1655, 0.1427], ["O", "1a", -0.0077, 0, 0.5444], ["O", "1a", -0.0028, 0, 0.6675], ["O", "1a", 0.0354, 0, 0.421], ["O", "1a", 0.0413, 0, 0.7906], ["O", "1a", 0.0888, 0, 0.9149], ["O", "1a", 0.1066, 0, 0.2944], ["O", "1a", 0.1428, 0, 0.0408], ["O", "1a", 0.1489, 0, 0.1669], ["O", "1a", 0.3031, 0, 0.6049], ["O", "1a", 0.3162, 0, 0.4848], ["O", "1a", 0.3236, 0, 0.7247], ["O", "1a", 0.3758, 0, 0.8383], ["O", "1a", 0.375, 0, 0.3683], ["O", "1a", 0.5018, 0, 0.9117], ["O", "1a", 0.5293, 0, 0.2625], ["O", "1a", 0.5595, 0, 0.1446], ["O", "1a", 0.548, 0, 0.0253], ["O", "1a", 0.7111, 0, 0.5848], ["O", "1a", 0.728, 0, 0.7103], ["O", "1a", 0.735, 0, 0.4584], ["O", "1a", 0.789, 0, 0.8358], ["O", "1a", 0.8163, 0, 0.3321], ["O", "1a", 0.8346, 0, 0.9599], ["O", "1a", 0.8628, 0, 0.2063], ["O", "1a", 0.8709, 0, 0.0831], ["O", "1b", 0.0037, 0.5, 0.4828], ["O", "1b", 0.0119, 0.5, 0.729], ["O", "1b", 0.0715, 0.5, 0.8526], ["O", "1b", 0.0526, 0.5, 0.357], ["O", "1b", 0.1246, 0.5, 0.9777], ["O", "1b", 0.132, 0.5, 0.2305], ["O", "1b", 0.1513, 0.5, 0.1038], ["O", "1b", 0.3049, 0.5, 0.5447], ["O", "1b", 0.3092, 0.5, 0.665], ["O", "1b", 0.3458, 0.5, 0.7831], ["O", "1b", 0.3388, 0.5, 0.4257], ["O", "1b", 0.4969, 0.5, 0.3191], ["O", "1b", 0.5292, 0.5, 0.9669], ["O", "1b", 0.5502, 0.5, 0.2041], ["O", "1b", 0.5584, 0.5, 0.0848], ["O", "1b", 0.715, 0.5, 0.6475], ["O", "1b", 0.7162, 0.5, 0.5219], ["O", "1b", 0.75, 0.5, 0.7732], ["O", "1b", 0.7616, 0.5, 0.3946], ["O", "1b", 0.8073, 0.5, 0.8979], ["O", "1b", 0.8326, 0.5, 0.2682], ["O", "1b", 0.8603, 0.5, 0.0216], ["O", "1b", 0.8722, 0.5, 0.1447], ["O", "1b", 0.9906, 0.5, 0.606], ["O", "2c", 0.0039, 0.1662, 0.6062], ["O", "2c", 0.0055, 0.3339, 0.5448], ["O", "2c", 0.0105, 0.3337, 0.6675], ["O", "2c", 0.0166, 0.1656, 0.4835], ["O", "2c", 0.0255, 0.1664, 0.7289], ["O", "2c", 0.0388, 0.3359, 0.4219], ["O", "2c", 0.0496, 0.3339, 0.79], ["O", "2c", 0.0885, 0.1731, 0.3588], ["O", "2c", 0.0938, 0.1672, 0.8534], ["O", "2c", 0.0912, 0.3308, 0.9154], ["O", "2c", 0.0961, 0.3328, 0.2943], ["O", "2c", 0.1234, 0.1671, 0.9783], ["O", "2c", 0.1338, 0.1694, 0.2306], ["O", "2c", 0.1436, 0.332, 0.0414], ["O", "2c", 0.149, 0.3315, 0.1672], ["O", "2c", 0.1514, 0.1683, 0.1042], ["O", "2c", 0.3041, 0.26, 0.5784], ["O", "2c", 0.3068, 0.2408, 0.6383], ["O", "2c", 0.3098, 0.2385, 0.5188], ["O", "2c", 0.3176, 0.2592, 0.6983], ["O", "2c", 0.3243, 0.2633, 0.4596], ["O", "2c", 0.3369, 0.239, 0.7583], ["O", "2c", 0.3645, 0.2675, 0.8181], ["O", "2c", 0.3519, 0.2366, 0.4012], ["O", "2c", 0.44, 0.221, 0.8749], ["O", "2c", 0.4342, 0.2544, 0.3453], ["O", "2c", 0.5119, 0.268, 0.9318], ["O", "2c", 0.5146, 0.2564, 0.289], ["O", "2c", 0.5366, 0.2384, 0.9915], ["O", "2c", 0.5423, 0.2404, 0.2302], ["O", "2c", 0.5523, 0.2599, 0.0513], ["O", "2c", 0.5554, 0.26, 0.1708], ["O", "2c", 0.5587, 0.2402, 0.1112], ["O", "2c", 0.7111, 0.3317, 0.5844], ["O", "2c", 0.7149, 0.1681, 0.647], ["O", "2c", 0.7163, 0.1686, 0.5216], ["O", "2c", 0.7272, 0.3321, 0.7097], ["O", "2c", 0.7333, 0.3306, 0.4584], ["O", "2c", 0.7513, 0.167, 0.7726], ["O", "2c", 0.7725, 0.1672, 0.3947], ["O", "2c", 0.787, 0.3308, 0.8354], ["O", "2c", 0.7848, 0.1672, 0.8971], ["O", "2c", 0.7809, 0.3267, 0.3304], ["O", "2c", 0.8258, 0.3338, 0.9604], ["O", "2c", 0.8291, 0.1644, 0.2673], ["O", "2c", 0.8464, 0.1663, 0.0216], ["O", "2c", 0.85, 0.3343, 0.2057], ["O", "2c", 0.8589, 0.1661, 0.1443], ["O", "2c", 0.8575, 0.3338, 0.0829]], "relaxed_in": "PBE", "starting_structure": "a measured one from the Crystallography Open Database"}, "notes_on_the_results": {"notes": ["Elastic constants in GPa (atoms relaxed under strains of about 1%, x along a and y in the plane of a and b): C₁₁ = 62.2, C₁₂ = 11.0, C₁₃ = 13.3, C₂₂ = 200, C₂₃ = 59.9, C₃₃ = 182, C₄₄ = 63.2, C₅₅ = 19.5, C₆₆ = 15.9, C₁₅ = 2.8, C₂₅ = −1.1, C₃₅ = −1.1, C₄₆ = −3.1.", "A polycrystal, by Hill's mean: bulk modulus 57.4 GPa, shear modulus 36.3 GPa, Young's modulus 89.9 GPa, Poisson's ratio 0.24. The crystal is so anisotropic that the mean is only a rough guide, since Reuss's and Voigt's bounds put the bulk modulus between 46.7 and 68.0 GPa and the shear modulus between 28.8 and 43.7 GPa."]}, "run_times": {"this_calculation": ["Our DFT code, PBE relaxation in a fixed cell for the elastic constants, 9 runs (291 atoms, 12 k-points): from 8.9 min (6 steps) to 23 min (9 steps) on 16 vCPUs, summing to 2.2 h."]}}